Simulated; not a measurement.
{"material": "V on GaAs(001)", "family": "semiconductors under one contact", "design": {"semiconductor": "GaAs", "face": "(001)", "contact": "V"}, "name": "V on GaAs(001)", "semiconductor": "GaAs", "semiconductor_face": "(001)", "contact": "V", "contact_structure": "bcc", "contact_space_group": "Im-3m", "spin": "none, so any magnetic order is left out", "terminating_element": null, "segregated_element": null, "method": "Periodic cells of alternating semiconductor and contact, each with two interfaces and its own orientation of the contact, which takes the strain. The learned potential PET-MAD chose each cell's endings and arrangement. Our DFT code then relaxed all but the semiconductor's middle in r²SCAN (PAW, 480 eV). A barrier joins r²SCAN's Fermi level to the bulk's HSE06 band edges through the electrostatic potential in that middle, with spin–orbit coupling in the valence edge. It and the interface energy are means of the cell's two interfaces. The interface energy is against the bulk semiconductor and the strained contact, whose strain energy is the learned potential's, at the chemical potentials given, which are in the middle of any range that is left free, and against the pure element for any added atoms. That with no reservoir has each cell at the potentials that favour it least, of those that the two crystals allow. A relaxation has settled once its forces are under 0.12 eV/Å and the next step promises under 0.03 eV, or once they are under 0.35 eV/Å and two steps have gained under 0.03 eV.", "check_against_measurements": {"summary": "The calculated electron barriers were compared with 84 published values, for cleanly laid metals and a few silicides on 16 semiconductors, and their difference between two semiconductors under one contact was 0.42 eV off (root mean square), or 0.38 eV without two partly finished cases. Diamond, SiC, GaN and ZnO were then set aside, as their barriers had been 0.6 to 1.2 eV off in separate checks of changing the contact, and on the other eleven it was 0.30 eV off, against 0.58 eV for predicting none, with barriers that were 0.16 eV too low on average, and nearly 0.4 eV on ZnS, ZnTe and CdTe. The difference between two contacts on one III–V crystal was worse than predicting none, and so was that between two nitrides or other such compounds on Si or Ge. On Ge, counting a later comparison, six of the seven contacts that were calculated under 0.35 eV measure 0.49 to 0.60. The ordered alloys, InAs, GaSb, AlSb, AlP, BP, BAs, BeTe, CdSe, the polar faces of CdS, compound contacts on any of these but Si and Ge, hole barriers, interface energies and the effect of changing the face are unchecked.", "properties": {"electron barrier": {"bar": "missed, with an error in a change of 0.42 eV, against a bar of 0.40 and 1.50 for predicting no change, once two partly finished cases are counted", "least_change_taken_as_resolved": "0.45 eV"}}, "failed": {"a barrier's change between two contacts on one III–V crystal": "an error in a change of 0.22 eV, against a bar of 0.40 and 0.17 for predicting no change", "a barrier's change between two nitrides or other such compounds on Si or Ge": "an error in a change of 0.36 eV, against a bar of 0.40 and 0.26 for predicting no change"}}, "notes": ["arsenic's chemical potential is against its layers as r²SCAN relaxed them, which lie much further apart than in grey arsenic", "every interface is clean and at 0 K; the search lets the outer 3 to 4 Å of each crystal mix, which for a reactive metal can take up most or all of the contact, as that may be only 11 Å thick", "the search is short and can miss the lowest arrangement, and the barriers have no image lowering or band bending", "the k-mesh is shifted to leave out the zone's centre, so states at a band's very edge aren't sampled; a negative barrier means that the Fermi level lies in the band, and its size is rough", "VASP supplied the band edges' small steps from the k-mesh to the true extrema, and the spin–orbit shift"], "caution": "Some of these results are doubtful; see the notes after them.", "electron_barrier_eV": 0.76, "hole_barrier_eV": 0.47, "hse06_band_gap_eV": 1.23, "interface_energy_J_per_m2": 0.21, "interface_energy_with_no_reservoir_J_per_m2": 0.51, "values_are": "means over the cells", "cells_without_a_result": 0, "barrier_standard_error_eV": 0.1, "barrier_standard_error_is": "from these cells' scatter", "chemical_potentials_against_the_elements_eV": {"Ga": -0.45, "As": -0.45, "V": 0.0}, "cells": [{"contact_face": "(211)", "contact_strains_percent": [3.5, -4.9], "area_angstrom2": 64.3, "formula": "As37Ga32V63", "electron_barrier_eV": 0.51, "hole_barrier_eV": 0.72, "interface_energy_J_per_m2": 0.22, "rough_electron_barriers_at_the_semiconductors_upper_and_lower_faces_from_the_field_in_its_middle_eV": [0.81, 0.21], "k_mesh": [4, 4, 1], "largest_force_eV_per_angstrom": 0.068, "relaxation_settled": true, "thickest_mixed_layer_angstrom": 0.3, "contact_atoms": 63, "contact_atoms_over_3.6_angstrom_from_the_semiconductors": 36, "structure_from_the_learned_potential": {"lattice_angstrom": [[8.019, 0.0, 0.0], [0.0, 8.019, 0.0], [-2.663, -3.989, 36.844]], "species": ["V", "V", "V", "V", "V", "V", "V", "V", "V", "V", "V", "V", "V", "V", "V", "V", "V", "V", "As", "As", "As", "As", "V", "V", "Ga", "Ga", "Ga", "Ga", "As", "As", "As", "As", "Ga", "Ga", "Ga", "Ga", "As", "As", "As", "As", "Ga", "Ga", "Ga", "Ga", "As", "As", "As", "As", "Ga", "Ga", "Ga", "Ga", "As", "As", "As", "As", "Ga", "Ga", "Ga", "Ga", "As", "As", "As", "As", "Ga", "Ga", "Ga", "Ga", "As", "As", "As", "As", "Ga", "Ga", "Ga", "Ga", "As", "As", "As", "As", "Ga", "Ga", "Ga", "Ga", "As", "As", "As", "As", "V", "As", "V", "V", "V", "V", "V", "V", "V", "V", "V", "V", "V", "V", "V", "V", "V", "V", "V", "V", "V", "V", "V", "V", "V", "V", "V", "V", "V", "V", "V", "V", "V", "V", "V", "V", "V", "V", "V", "V", "V", "V", "V", "V"], "cartesian_positions_angstrom": [[7.458, 6.015, -15.217], [7.458, 2.005, -15.218], [2.12, 6.014, -15.203], [4.802, 6.014, -15.192], [2.118, 2.004, -15.201], [4.801, 2.004, -15.191], [3.891, 4.014, -14.036], [3.891, 8.024, -14.035], [6.579, 8.024, -14.032], [6.578, 4.013, -14.03], [1.272, 8.022, -13.975], [1.272, 4.011, -13.974], [0.499, 6.022, -12.789], [0.497, 2.011, -12.782], [3.077, 6.018, -12.627], [3.076, 2.008, -12.625], [5.836, 2.011, -12.548], [5.836, 6.022, -12.548], [7.554, 8.024, -11.758], [7.555, 4.019, -11.758], [4.463, 4.015, -11.651], [4.462, 8.024, -11.65], [2.015, 4.013, -11.517], [2.014, 8.019, -11.516], [1.986, 2.006, -10.046], [1.989, 6.015, -10.042], [6.009, 1.974, -10.001], [6.008, 5.984, -10.001], [1.984, 4.01, -8.568], [1.984, 8.022, -8.568], [6.029, 3.985, -8.524], [6.029, 7.995, -8.524], [4.044, 4.009, -7.108], [4.044, -0.0, -7.108], [7.978, 4.008, -7.085], [7.978, -0.002, -7.084], [3.995, 6.013, -5.694], [3.995, 2.004, -5.693], [8.034, 6.012, -5.68], [8.034, 2.002, -5.68], [6.015, 2.005, -4.253], [6.015, 6.015, -4.253], [2.005, 2.005, -4.253], [2.005, 6.015, -4.253], [6.015, 4.01, -2.835], [6.015, 0.0, -2.835], [2.005, 4.01, -2.835], [2.005, 0.0, -2.835], [0.0, 0.0, -1.418], [0.0, 4.01, -1.418], [4.01, 0.0, -1.418], [4.01, 4.01, -1.418], [0.0, 2.005, 0.0], [0.0, 6.015, 0.0], [4.01, 2.005, 0.0], [4.01, 6.015, 0.0], [2.005, 6.015, 1.418], [2.005, 2.005, 1.418], [6.015, 6.015, 1.418], [6.015, 2.005, 1.418], [2.005, 0.0, 2.835], [2.005, 4.01, 2.835], [6.015, 0.0, 2.835], [6.015, 4.01, 2.835], [4.01, 4.01, 4.253], [4.01, 0.0, 4.253], [8.019, 4.01, 4.253], [8.019, 0.0, 4.253], [4.002, 6.014, 5.677], [4.019, 2.004, 5.674], [8.015, 6.014, 5.662], [8.01, 2.004, 5.672], [2.003, 2.008, 7.075], [6.021, 6.018, 7.088], [1.983, 6.018, 7.094], [6.015, 2.01, 7.119], [2.006, 3.99, 8.504], [1.998, 0.023, 8.506], [6.013, 8.015, 8.536], [6.022, 4.02, 8.536], [3.994, 4.466, 9.907], [3.984, 7.572, 9.911], [0.022, 4.103, 10.008], [0.009, 7.929, 10.007], [1.513, 6.015, 11.721], [6.679, 2.006, 11.69], [3.995, 2.004, 11.75], [1.31, 2.005, 11.795], [3.928, 6.016, 11.878], [6.382, 6.016, 11.924], [0.103, 7.944, 12.665], [0.105, 4.084, 12.666], [2.84, 4.002, 12.808], [2.838, 0.009, 12.811], [5.452, 3.922, 12.878], [5.45, 0.089, 12.88], [7.377, 2.004, 14.095], [4.68, 6.016, 14.16], [1.978, 2.006, 14.16], [2.017, 6.015, 14.176], [7.367, 6.016, 14.187], [4.634, 2.007, 14.214], [1.114, 4.011, 15.324], [1.113, 8.021, 15.325], [6.477, 0.022, 15.337], [6.478, 3.992, 15.337], [3.78, 3.994, 15.354], [3.779, 0.019, 15.355], [2.912, 2.01, 16.632], [2.923, 6.019, 16.628], [0.258, 2.009, 16.605], [0.268, 6.019, 16.614], [5.608, 2.009, 16.637], [5.596, 6.019, 16.586], [2.052, 0.011, 17.867], [2.052, 4.014, 17.867], [7.404, 0.007, 17.859], [7.404, 4.018, 17.86], [4.73, 0.006, 17.873], [4.73, 4.02, 17.872], [1.188, 6.027, 19.121], [1.188, 2.017, 19.123], [6.53, 6.026, 19.104], [6.534, 2.017, 19.105], [3.863, 6.027, 19.118], [3.861, 2.017, 19.126], [0.324, 4.028, 20.357], [0.324, 0.015, 20.358], [5.674, 4.027, 20.377], [5.673, 0.015, 20.378], [2.983, 4.028, 20.368], [2.983, 0.014, 20.368]]}, "structure_relaxed_in_r2scan": {"lattice_angstrom": [[8.019, 0.0, 0.0], [0.0, 8.019, 0.0], [-2.556, -3.998, 36.743]], "species": ["V", "V", "V", "V", "V", "V", "V", "V", "V", "V", "V", "V", "V", "V", "V", "V", "V", "V", "As", "As", "As", "As", "V", "V", "Ga", "Ga", "Ga", "Ga", "As", "As", "As", "As", "Ga", "Ga", "Ga", "Ga", "As", "As", "As", "As", "Ga", "Ga", "Ga", "Ga", "As", "As", "As", "As", "Ga", "Ga", "Ga", "Ga", "As", "As", "As", "As", "Ga", "Ga", "Ga", "Ga", "As", "As", "As", "As", "Ga", "Ga", "Ga", "Ga", "As", "As", "As", "As", "Ga", "Ga", "Ga", "Ga", "As", "As", "As", "As", "Ga", "Ga", "Ga", "Ga", "As", "As", "As", "As", "V", "As", "V", "V", "V", "V", "V", "V", "V", "V", "V", "V", "V", "V", "V", "V", "V", "V", "V", "V", "V", "V", "V", "V", "V", "V", "V", "V", "V", "V", "V", "V", "V", "V", "V", "V", "V", "V", "V", "V", "V", "V", "V", "V"], "cartesian_positions_angstrom": [[7.433, 6.012, -15.241], [7.438, 2.002, -15.245], [2.111, 6.012, -15.166], [4.792, 6.012, -15.174], [2.116, 2.002, -15.167], [4.803, 2.002, -15.178], [3.889, 4.0, -14.018], [3.889, 8.024, -14.018], [6.599, 8.017, -14.045], [6.599, 4.006, -14.045], [1.25, 8.021, -13.977], [1.25, 4.003, -13.977], [0.529, 6.012, -12.778], [0.526, 2.002, -12.778], [3.073, 6.012, -12.623], [3.07, 2.002, -12.616], [5.81, 2.002, -12.572], [5.81, 6.012, -12.571], [7.572, 8.017, -11.793], [7.572, 4.007, -11.793], [4.455, 4.008, -11.634], [4.455, 8.015, -11.634], [2.003, 4.017, -11.49], [2.003, 8.008, -11.49], [2.05, 2.002, -10.054], [2.046, 6.012, -10.033], [6.009, 2.002, -10.02], [6.015, 6.011, -10.019], [1.989, 4.004, -8.57], [1.989, 8.02, -8.569], [6.037, 4.006, -8.503], [6.037, 8.017, -8.503], [4.035, 4.008, -7.111], [4.035, -0.001, -7.111], [7.996, 4.008, -7.082], [7.996, -0.001, -7.082], [3.994, 6.013, -5.69], [3.995, 2.003, -5.689], [8.036, 6.013, -5.673], [8.036, 2.003, -5.673], [6.015, 2.005, -4.253], [6.015, 6.015, -4.253], [2.005, 2.005, -4.253], [2.005, 6.015, -4.253], [6.015, 4.01, -2.835], [6.015, 0.0, -2.835], [2.005, 4.01, -2.835], [2.005, 0.0, -2.835], [0.0, 0.0, -1.418], [0.0, 4.01, -1.418], [4.01, 0.0, -1.418], [4.01, 4.01, -1.418], [0.0, 2.005, 0.0], [0.0, 6.015, 0.0], [4.01, 2.005, 0.0], [4.01, 6.015, 0.0], [2.005, 6.015, 1.418], [2.005, 2.005, 1.418], [6.015, 6.015, 1.418], [6.015, 2.005, 1.418], [2.005, 0.0, 2.835], [2.005, 4.01, 2.835], [6.015, 0.0, 2.835], [6.015, 4.01, 2.835], [4.01, 4.01, 4.253], [4.01, 0.0, 4.253], [8.019, 4.01, 4.253], [8.019, 0.0, 4.253], [4.001, 6.015, 5.682], [4.014, 2.005, 5.677], [8.014, 6.015, 5.658], [8.011, 2.005, 5.669], [1.998, 2.006, 7.088], [6.027, 6.015, 7.095], [1.976, 6.016, 7.105], [6.017, 2.006, 7.114], [1.981, 3.993, 8.523], [1.981, 0.019, 8.523], [6.015, 8.017, 8.536], [6.014, 4.014, 8.536], [3.992, 4.509, 9.895], [3.991, 7.524, 9.894], [-0.009, 4.112, 10.048], [-0.009, 7.923, 10.049], [1.488, 6.018, 11.728], [6.602, 2.008, 11.68], [3.932, 2.009, 11.763], [1.246, 2.009, 11.827], [3.883, 6.018, 11.875], [6.33, 6.018, 11.966], [0.07, 7.948, 12.709], [0.07, 4.089, 12.709], [2.807, 4.018, 12.826], [2.807, -0.0, 12.825], [5.394, 3.93, 12.901], [5.394, 0.087, 12.902], [7.353, 2.009, 14.089], [4.658, 6.019, 14.169], [1.962, 2.009, 14.19], [2.001, 6.019, 14.177], [7.305, 6.019, 14.227], [4.598, 2.009, 14.232], [1.086, 4.013, 15.345], [1.086, 8.024, 15.345], [6.467, 0.042, 15.36], [6.467, 3.977, 15.36], [3.764, 4.005, 15.357], [3.764, 0.014, 15.358], [2.904, 2.01, 16.629], [2.919, 6.019, 16.604], [0.241, 2.01, 16.612], [0.257, 6.019, 16.596], [5.604, 2.009, 16.65], [5.586, 6.019, 16.585], [2.069, 0.015, 17.851], [2.068, 4.005, 17.851], [7.424, 0.007, 17.836], [7.424, 4.013, 17.837], [4.754, 0.006, 17.832], [4.754, 4.014, 17.832], [1.255, 6.021, 19.06], [1.248, 2.012, 19.102], [6.608, 6.022, 19.049], [6.6, 2.012, 19.09], [3.938, 6.021, 19.033], [3.913, 2.012, 19.072], [0.422, 4.02, 20.297], [0.422, 0.007, 20.297], [5.77, 4.026, 20.292], [5.771, -0.0, 20.291], [3.082, 4.026, 20.306], [3.083, 0.0, 20.305]]}}, {"contact_face": "(110)", "contact_strains_percent": [0.8, -4.9], "area_angstrom2": 48.2, "formula": "As29Ga24V50", "electron_barrier_eV": 0.95, "hole_barrier_eV": 0.28, "interface_energy_J_per_m2": 0.11, "k_mesh": [6, 4, 1], "largest_force_eV_per_angstrom": 0.062, "relaxation_settled": true, "thickest_mixed_layer_angstrom": 0.5, "contact_atoms": 50, "contact_atoms_over_3.6_angstrom_from_the_semiconductors": 24, "structure_from_the_learned_potential": {"lattice_angstrom": [[4.01, 4.01, 0.0], [-8.019, 4.01, 0.0], [-2.816, 2.829, 37.978]], "species": ["V", "V", "V", "V", "V", "V", "V", "V", "As", "As", "As", "V", "V", "V", "V", "V", "As", "Ga", "Ga", "Ga", "As", "As", "As", "Ga", "Ga", "Ga", "As", "As", "As", "Ga", "Ga", "Ga", "As", "As", "As", "Ga", "Ga", "Ga", "As", "As", "As", "Ga", "Ga", "Ga", "As", "As", "As", "Ga", "Ga", "Ga", "As", "As", "As", "Ga", "Ga", "Ga", "As", "As", "As", "Ga", "Ga", "Ga", "As", "V", "V", "V", "V", "V", "As", "As", "As", "V", "V", "V", "V", "V", "V", "V", "V", "V", "V", "V", "V", "V", "V", "V", "V", "V", "V", "V", "V", "V", "V", "V", "V", "V", "V", "V", "V", "V", "V", "V", "V"], "cartesian_positions_angstrom": [[-5.402, 3.794, -14.754], [-3.39, 5.785, -14.746], [-0.426, 2.782, -14.654], [1.622, 4.838, -14.646], [2.124, 2.291, -14.615], [0.112, 0.278, -14.6], [-2.916, 3.314, -14.56], [-0.914, 5.306, -14.533], [-2.39, 6.799, -12.692], [-4.378, 4.761, -12.667], [0.592, 3.814, -12.581], [-1.451, 1.807, -12.478], [1.191, 1.333, -12.495], [3.155, 3.243, -12.365], [-1.947, 4.249, -12.338], [-3.913, 2.282, -12.228], [-0.24, 0.819, -10.59], [-2.419, 2.142, -10.012], [2.016, 2.088, -10.01], [-1.226, 6.012, -9.956], [-1.979, 4.081, -8.554], [-5.896, 4.009, -8.582], [1.845, 4.051, -8.477], [4.005, 3.992, -7.19], [-3.987, 4.056, -7.088], [-0.056, 3.962, -7.009], [-4.005, 6.043, -5.68], [-0.006, 1.942, -5.667], [-4.005, 2.019, -5.672], [-2.005, 2.005, -4.253], [-2.005, 6.015, -4.253], [-6.015, 6.015, -4.253], [-2.005, 4.01, -2.835], [-6.015, 4.01, -2.835], [2.005, 4.01, -2.835], [0.0, 0.0, -1.418], [0.0, 4.01, -1.418], [-4.01, 4.01, -1.418], [0.0, 2.005, 0.0], [0.0, 6.015, 0.0], [-4.01, 6.015, 0.0], [-2.005, 6.015, 1.418], [2.005, 2.005, 1.418], [-2.005, 2.005, 1.418], [-6.015, 4.01, 2.835], [2.005, 4.01, 2.835], [-2.005, 4.01, 2.835], [0.0, 4.01, 4.253], [-4.01, 4.01, 4.253], [0.0, 0.0, 4.253], [0.015, 6.018, 5.671], [-4.072, 6.008, 5.668], [0.032, 2.008, 5.68], [-2.052, 5.962, 7.007], [-1.956, 2.03, 7.086], [1.988, 2.002, 7.196], [-5.97, 3.848, 8.482], [2.005, 4.132, 8.584], [-1.937, 4.04, 8.55], [-0.006, 4.796, 9.95], [-7.939, 4.025, 10.009], [-3.869, 3.598, 10.014], [-5.184, 5.78, 10.591], [-3.728, 2.101, 12.229], [-1.76, 4.068, 12.343], [-6.778, 5.16, 12.36], [-4.674, 7.208, 12.497], [-4.205, 4.564, 12.48], [-2.194, 6.606, 12.584], [-1.251, 1.638, 12.666], [0.791, 3.624, 12.69], [-0.71, 5.106, 14.534], [-2.7, 3.102, 14.563], [-5.736, 6.129, 14.598], [-7.732, 4.135, 14.617], [-5.186, 3.632, 14.649], [-3.234, 5.592, 14.657], [-0.229, 2.627, 14.747], [1.79, 4.624, 14.755], [-1.718, 4.138, 16.783], [0.788, 3.622, 16.84], [-3.726, 2.121, 16.772], [-4.216, 4.618, 16.815], [-4.712, 7.118, 16.8], [-1.214, 1.619, 16.842], [-2.212, 6.63, 16.774], [-6.72, 5.116, 16.79], [-0.717, 5.137, 18.987], [1.797, 4.625, 18.989], [-2.722, 3.128, 18.988], [-3.212, 5.632, 18.991], [-7.717, 4.118, 18.994], [-0.21, 2.622, 18.99], [-5.224, 3.62, 18.991], [-5.715, 6.122, 18.993], [-3.724, 2.126, 21.191], [-1.208, 1.614, 21.138], [-1.721, 4.134, 21.181], [-2.211, 6.635, 21.206], [-6.718, 5.12, 21.209], [0.798, 3.622, 21.137], [-4.222, 4.629, 21.167], [-4.701, 7.127, 21.198]]}, "structure_relaxed_in_r2scan": {"lattice_angstrom": [[4.01, 4.01, 0.0], [-8.019, 4.01, 0.0], [-2.814, 2.833, 37.925]], "species": ["V", "V", "V", "V", "V", "V", "V", "V", "As", "As", "As", "V", "V", "V", "V", "V", "As", "Ga", "Ga", "Ga", "As", "As", "As", "Ga", "Ga", "Ga", "As", "As", "As", "Ga", "Ga", "Ga", "As", "As", "As", "Ga", "Ga", "Ga", "As", "As", "As", "Ga", "Ga", "Ga", "As", "As", "As", "Ga", "Ga", "Ga", "As", "As", "As", "Ga", "Ga", "Ga", "As", "As", "As", "Ga", "Ga", "Ga", "As", "V", "V", "V", "V", "V", "As", "As", "As", "V", "V", "V", "V", "V", "V", "V", "V", "V", "V", "V", "V", "V", "V", "V", "V", "V", "V", "V", "V", "V", "V", "V", "V", "V", "V", "V", "V", "V", "V", "V", "V"], "cartesian_positions_angstrom": [[-5.408, 3.803, -14.764], [-3.389, 5.77, -14.756], [-0.416, 2.783, -14.657], [1.623, 4.833, -14.649], [2.128, 2.285, -14.613], [0.095, 0.278, -14.615], [-2.913, 3.303, -14.572], [-0.918, 5.311, -14.516], [-2.397, 6.814, -12.685], [-4.368, 4.757, -12.629], [0.596, 3.823, -12.542], [-1.446, 1.789, -12.484], [1.222, 1.367, -12.513], [3.157, 3.236, -12.347], [-1.927, 4.276, -12.43], [-3.93, 2.277, -12.24], [-0.226, 0.871, -10.578], [-2.419, 2.147, -10.033], [2.012, 2.07, -9.982], [-1.218, 6.015, -9.939], [-1.98, 4.076, -8.554], [-5.898, 3.999, -8.564], [1.86, 4.05, -8.481], [4.006, 3.985, -7.182], [-3.972, 4.055, -7.076], [-0.057, 3.968, -7.007], [-4.006, 6.042, -5.67], [-0.007, 1.945, -5.667], [-4.005, 2.019, -5.669], [-2.005, 2.005, -4.253], [-2.005, 6.015, -4.253], [-6.015, 6.015, -4.253], [-2.005, 4.01, -2.835], [-6.015, 4.01, -2.835], [2.005, 4.01, -2.835], [0.0, 0.0, -1.418], [0.0, 4.01, -1.418], [-4.01, 4.01, -1.418], [0.0, 2.005, 0.0], [0.0, 6.015, 0.0], [-4.01, 6.015, 0.0], [-2.005, 6.015, 1.418], [2.005, 2.005, 1.418], [-2.005, 2.005, 1.418], [-6.015, 4.01, 2.835], [2.005, 4.01, 2.835], [-2.005, 4.01, 2.835], [0.0, 4.01, 4.253], [-4.01, 4.01, 4.253], [0.0, 0.0, 4.253], [0.016, 6.019, 5.671], [-4.068, 6.008, 5.67], [0.029, 2.009, 5.673], [-2.045, 5.962, 7.012], [-1.958, 2.043, 7.081], [1.982, 2.001, 7.186], [-5.973, 3.867, 8.49], [1.996, 4.126, 8.571], [-1.936, 4.036, 8.559], [0.002, 4.799, 9.948], [-7.953, 4.018, 9.992], [-3.862, 3.599, 10.045], [-5.142, 5.789, 10.592], [-3.736, 2.086, 12.256], [-1.736, 4.084, 12.439], [-6.788, 5.163, 12.359], [-4.644, 7.238, 12.525], [-4.223, 4.57, 12.5], [-2.19, 6.608, 12.556], [-1.254, 1.646, 12.648], [0.804, 3.621, 12.707], [-0.705, 5.1, 14.534], [-2.716, 3.103, 14.59], [-5.73, 6.117, 14.632], [-7.737, 4.139, 14.628], [-5.192, 3.631, 14.664], [-3.234, 5.604, 14.675], [-0.241, 2.63, 14.777], [1.8, 4.625, 14.782], [-1.72, 4.13, 16.772], [0.794, 3.614, 16.827], [-3.72, 2.119, 16.764], [-4.214, 4.619, 16.816], [-4.72, 7.118, 16.788], [-1.222, 1.623, 16.827], [-2.211, 6.632, 16.784], [-6.73, 5.119, 16.779], [-0.721, 5.139, 18.961], [1.798, 4.62, 18.975], [-2.73, 3.14, 18.974], [-3.216, 5.63, 18.974], [-7.714, 4.108, 18.987], [-0.213, 2.618, 18.974], [-5.214, 3.624, 18.972], [-5.702, 6.107, 18.971], [-3.717, 2.113, 21.164], [-1.213, 1.618, 21.118], [-1.72, 4.126, 21.163], [-2.204, 6.636, 21.161], [-6.719, 5.126, 21.188], [0.805, 3.61, 21.118], [-4.219, 4.632, 21.129], [-4.708, 7.122, 21.171]]}}, {"contact_face": "(110)", "contact_strains_percent": [4.2, -1.8], "area_angstrom2": 96.5, "formula": "As55Ga49V96", "electron_barrier_eV": 0.86, "hole_barrier_eV": 0.36, "interface_energy_J_per_m2": 0.26, "rough_electron_barriers_at_the_semiconductors_upper_and_lower_faces_from_the_field_in_its_middle_eV": [0.76, 0.97], "k_mesh": [4, 2, 1], "largest_force_eV_per_angstrom": 0.083, "relaxation_settled": true, "thickest_mixed_layer_angstrom": 0.6, "contact_atoms": 96, "contact_atoms_over_3.6_angstrom_from_the_semiconductors": 47, "structure_from_the_learned_potential": {"lattice_angstrom": [[-8.019, 0.0, 0.0], [-4.01, -12.029, 0.0], [-3.296, 1.589, 37.451]], "species": ["V", "V", "V", "V", "V", "V", "V", "V", "V", "V", "V", "V", "V", "V", "V", "As", "As", "As", "As", "V", "V", "V", "V", "V", "V", "V", "V", "V", "V", "V", "As", "As", "Ga", "Ga", "Ga", "Ga", "Ga", "Ga", "Ga", "As", "As", "As", "As", "As", "As", "Ga", "Ga", "Ga", "Ga", "Ga", "Ga", "As", "As", "As", "As", "As", "As", "Ga", "Ga", "Ga", "Ga", "Ga", "Ga", "As", "As", "As", "As", "As", "As", "Ga", "Ga", "Ga", "Ga", "Ga", "Ga", "As", "As", "As", "As", "As", "As", "Ga", "Ga", "Ga", "Ga", "Ga", "Ga", "As", "As", "As", "As", "As", "As", "Ga", "Ga", "Ga", "Ga", "Ga", "Ga", "As", "As", "As", "As", "As", "As", "Ga", "Ga", "Ga", "Ga", "Ga", "Ga", "As", "As", "As", "As", "As", "As", "Ga", "Ga", "Ga", "Ga", "Ga", "Ga", "As", "As", "V", "V", "V", "V", "V", "V", "V", "V", "V", "As", "As", "As", "As", "V", "As", "V", "V", "V", "V", "V", "V", "V", "V", "V", "V", "V", "V", "V", "V", "V", "V", "V", "V", "V", "V", "V", "V", "V", "V", "V", "V", "V", "V", "V", "V", "V", "V", "V", "V", "V", "V", "V", "V", "V", "V", "V", "V", "V", "V", "V", "V", "V", "V", "V", "V", "V", "V", "V", "V", "V", "V", "V", "V", "V", "V"], "cartesian_positions_angstrom": [[-2.649, -3.122, -14.667], [-4.602, -4.827, -14.665], [-9.047, -7.936, -14.659], [-10.215, -12.044, -14.582], [-5.221, -11.163, -14.563], [-5.967, -8.788, -14.566], [-7.625, -3.981, -14.563], [-6.829, -6.365, -14.522], [-8.432, -1.585, -14.493], [-8.136, -10.358, -14.495], [-3.856, -7.213, -14.499], [-11.088, -9.609, -14.492], [-9.764, -5.536, -14.505], [-3.355, -0.73, -14.459], [-5.493, -2.406, -14.446], [-7.627, -8.281, -12.683], [-1.329, -3.594, -12.652], [-5.917, -4.413, -12.635], [-11.694, -11.694, -12.597], [-5.427, -6.908, -12.554], [-1.856, -1.121, -12.535], [-9.627, -9.992, -12.49], [-6.567, -10.671, -12.431], [-3.25, -5.278, -12.456], [-10.278, -7.54, -12.406], [-4.883, -0.435, -12.354], [-3.997, -2.673, -12.352], [-7.152, -2.164, -12.348], [-8.134, -5.824, -12.277], [-4.205, -9.203, -12.112], [-3.987, -7.011, -10.682], [-8.21, -10.602, -10.602], [-3.232, -0.941, -10.431], [-0.914, -2.159, -10.204], [-5.976, -1.926, -10.043], [-9.522, -6.084, -10.045], [-6.53, -6.096, -10.032], [-10.597, -9.814, -9.938], [-5.686, -9.91, -9.938], [-1.808, -4.009, -8.694], [-5.916, -4.02, -8.67], [-10.164, -11.974, -8.515], [-6.021, -11.959, -8.466], [-6.116, -7.986, -8.432], [-9.985, -7.959, -8.419], [-3.913, -3.993, -7.234], [-7.901, -4.057, -7.161], [-4.037, -7.93, -7.095], [-8.106, -11.996, -7.099], [-8.04, -8.087, -6.982], [-8.021, -0.092, -6.994], [-8.006, -6.017, -5.668], [-8.017, -2.098, -5.65], [-3.994, -5.945, -5.686], [-4.002, -2.014, -5.73], [-8.032, -10.066, -5.608], [-4.029, -10.008, -5.696], [-6.015, -10.024, -4.253], [-6.015, -6.015, -4.253], [-10.024, -10.024, -4.253], [-10.024, -6.015, -4.253], [-2.005, -2.005, -4.253], [-6.015, -2.005, -4.253], [-6.015, -8.019, -2.835], [-6.015, -4.01, -2.835], [-10.024, -8.019, -2.835], [-2.005, -4.01, -2.835], [-2.005, 0.0, -2.835], [-6.015, 0.0, -2.835], [-4.01, -12.029, -1.418], [-4.01, -8.019, -1.418], [-8.019, -12.029, -1.418], [-8.019, -8.019, -1.418], [-8.019, -4.01, -1.418], [-4.01, -4.01, -1.418], [-4.01, -10.024, 0.0], [-4.01, -6.015, 0.0], [-8.019, -10.024, 0.0], [-8.019, -6.015, 0.0], [-8.019, -2.005, 0.0], [-4.01, -2.005, 0.0], [-6.015, -2.005, 1.418], [-10.024, -10.024, 1.418], [-2.005, -2.005, 1.418], [-6.015, -10.024, 1.418], [-6.015, -6.015, 1.418], [-2.005, -6.015, 1.418], [-10.024, -12.029, 2.835], [-10.024, -8.019, 2.835], [-6.015, -12.029, 2.835], [-6.015, -8.019, 2.835], [-6.015, -4.01, 2.835], [-2.005, -4.01, 2.835], [-4.01, -4.01, 4.253], [-8.019, -12.029, 4.253], [-8.019, -4.01, 4.253], [-4.01, -12.029, 4.253], [-4.01, -8.019, 4.253], [-8.019, -8.019, 4.253], [-3.991, -1.984, 5.649], [-8.016, -10.051, 5.654], [-8.014, -1.984, 5.656], [-4.02, -10.057, 5.67], [-4.031, -6.009, 5.714], [-8.021, -6.01, 5.711], [-5.994, -1.932, 7.038], [-10.019, -10.061, 7.054], [-6.029, -10.116, 7.082], [-1.994, -2.002, 7.069], [-2.016, -5.91, 7.133], [-6.029, -6.041, 7.185], [-10.046, -8.037, 8.408], [-5.977, -3.876, 8.482], [-6.063, -8.214, 8.532], [-1.986, -3.882, 8.588], [-10.006, -11.996, 8.586], [-2.049, -0.056, 8.614], [-3.94, -8.277, 9.894], [-8.016, -0.577, 9.904], [-8.153, -8.195, 9.943], [-4.016, -3.388, 9.943], [-7.953, -3.397, 9.957], [-4.049, -0.606, 10.031], [-7.397, -5.899, 10.595], [-4.563, -5.977, 10.639], [-7.544, -1.526, 12.19], [-4.304, -1.941, 12.229], [-2.287, -0.192, 12.219], [-9.958, -9.163, 12.253], [-9.355, -11.689, 12.251], [-4.906, -8.421, 12.32], [-3.696, -4.452, 12.44], [-7.97, -7.485, 12.441], [-8.556, -4.873, 12.483], [-3.922, -10.91, 12.377], [-7.336, -9.922, 12.425], [-1.784, -2.685, 12.517], [-2.515, -6.698, 12.597], [-5.89, -6.066, 12.603], [-6.235, -3.574, 12.654], [-0.83, -0.765, 14.293], [-3.444, -8.808, 14.313], [-7.763, -11.96, 14.325], [-5.865, -1.585, 14.398], [-5.589, -10.425, 14.36], [-6.401, -8.052, 14.451], [-2.107, -4.734, 14.486], [-10.625, -11.28, 14.436], [-8.039, -3.105, 14.515], [-4.241, -6.43, 14.532], [-8.655, -9.599, 14.494], [-7.197, -5.536, 14.581], [-3.03, -2.286, 14.588], [-9.247, -7.187, 14.63], [-4.958, -4.013, 14.669], [-4.115, -10.821, 16.504], [-2.236, -0.317, 16.495], [-4.4, -1.936, 16.612], [-2.777, -6.808, 16.587], [-4.915, -8.449, 16.492], [-7.078, -10.015, 16.539], [-9.189, -11.592, 16.544], [-7.338, -1.17, 16.506], [-1.459, -2.721, 16.603], [-3.526, -4.39, 16.64], [-5.717, -6.018, 16.646], [-7.832, -7.629, 16.623], [-10.045, -9.217, 16.58], [-6.496, -3.56, 16.638], [-8.648, -5.151, 16.588], [-5.583, -10.411, 18.667], [-7.705, -11.982, 18.675], [-5.836, -1.549, 18.676], [-4.237, -6.415, 18.698], [-6.385, -8.025, 18.68], [-8.53, -9.621, 18.7], [-10.673, -11.193, 18.67], [-0.764, -0.758, 18.679], [-2.888, -2.348, 18.707], [-5.029, -3.974, 18.713], [-7.181, -5.601, 18.709], [-9.327, -7.2, 18.696], [-3.451, -8.815, 18.675], [-7.984, -3.165, 18.678], [-2.099, -4.779, 18.7], [-7.036, -10.016, 20.806], [-9.176, -11.586, 20.808], [-7.341, -1.158, 20.77], [-5.732, -5.999, 20.783], [-7.825, -7.623, 20.81], [-10.004, -9.177, 20.825], [-4.081, -10.804, 20.807], [-2.234, -0.381, 20.863], [-4.377, -1.955, 20.787], [-6.485, -3.581, 20.758], [-8.659, -5.216, 20.803], [-2.776, -6.787, 20.778], [-4.906, -8.418, 20.802], [-1.411, -2.784, 20.785], [-3.562, -4.364, 20.844]]}, "structure_relaxed_in_r2scan": {"lattice_angstrom": [[-8.019, 0.0, 0.0], [-4.01, -12.029, 0.0], [-3.299, 1.624, 37.356]], "species": ["V", "V", "V", "V", "V", "V", "V", "V", "V", "V", "V", "V", "V", "V", "V", "As", "As", "As", "As", "V", "V", "V", "V", "V", "V", "V", "V", "V", "V", "V", "As", "As", "Ga", "Ga", "Ga", "Ga", "Ga", "Ga", "Ga", "As", "As", "As", "As", "As", "As", "Ga", "Ga", "Ga", "Ga", "Ga", "Ga", "As", "As", "As", "As", "As", "As", "Ga", "Ga", "Ga", "Ga", "Ga", "Ga", "As", "As", "As", "As", "As", "As", "Ga", "Ga", "Ga", "Ga", "Ga", "Ga", "As", "As", "As", "As", "As", "As", "Ga", "Ga", "Ga", "Ga", "Ga", "Ga", "As", "As", "As", "As", "As", "As", "Ga", "Ga", "Ga", "Ga", "Ga", "Ga", "As", "As", "As", "As", "As", "As", "Ga", "Ga", "Ga", "Ga", "Ga", "Ga", "As", "As", "As", "As", "As", "As", "Ga", "Ga", "Ga", "Ga", "Ga", "Ga", "As", "As", "V", "V", "V", "V", "V", "V", "V", "V", "V", "As", "As", "As", "As", "V", "As", "V", "V", "V", "V", "V", "V", "V", "V", "V", "V", "V", "V", "V", "V", "V", "V", "V", "V", "V", "V", "V", "V", "V", "V", "V", "V", "V", "V", "V", "V", "V", "V", "V", "V", "V", "V", "V", "V", "V", "V", "V", "V", "V", "V", "V", "V", "V", "V", "V", "V", "V", "V", "V", "V", "V", "V", "V", "V", "V", "V"], "cartesian_positions_angstrom": [[-2.611, -3.136, -14.679], [-4.603, -4.84, -14.68], [-9.05, -7.962, -14.697], [-10.207, -12.046, -14.571], [-5.219, -11.173, -14.545], [-5.978, -8.816, -14.569], [-7.596, -3.977, -14.603], [-6.826, -6.382, -14.553], [-8.408, -1.583, -14.482], [-8.125, -10.373, -14.505], [-3.85, -7.232, -14.521], [-11.101, -9.647, -14.447], [-9.769, -5.54, -14.502], [-3.365, -0.739, -14.452], [-5.449, -2.42, -14.436], [-7.639, -8.293, -12.689], [-1.269, -3.608, -12.678], [-5.92, -4.387, -12.63], [-11.689, -11.704, -12.562], [-5.485, -6.879, -12.62], [-1.832, -1.132, -12.57], [-9.65, -9.98, -12.497], [-6.538, -10.675, -12.412], [-3.188, -5.28, -12.493], [-10.257, -7.514, -12.411], [-4.884, -0.489, -12.316], [-3.989, -2.692, -12.366], [-7.132, -2.14, -12.366], [-8.092, -5.832, -12.288], [-4.199, -9.242, -12.1], [-4.018, -7.009, -10.757], [-8.235, -10.616, -10.621], [-3.159, -0.943, -10.437], [-0.846, -2.25, -10.276], [-5.988, -1.921, -10.052], [-9.483, -6.064, -10.059], [-6.546, -6.086, -10.034], [-10.625, -9.832, -9.93], [-5.688, -9.919, -9.924], [-1.817, -3.988, -8.694], [-5.905, -4.019, -8.672], [-10.175, -11.972, -8.507], [-6.047, -11.939, -8.442], [-6.117, -7.981, -8.444], [-9.988, -7.953, -8.443], [-3.918, -3.983, -7.224], [-7.897, -4.041, -7.165], [-4.038, -7.921, -7.098], [-8.124, -11.986, -7.091], [-8.046, -8.074, -6.987], [-8.04, -0.076, -6.995], [-8.008, -6.008, -5.669], [-8.018, -2.085, -5.651], [-3.992, -5.942, -5.682], [-4.009, -2.006, -5.722], [-8.034, -10.054, -5.609], [-4.028, -9.996, -5.693], [-6.015, -10.024, -4.253], [-6.015, -6.015, -4.253], [-10.024, -10.024, -4.253], [-10.024, -6.015, -4.253], [-2.005, -2.005, -4.253], [-6.015, -2.005, -4.253], [-6.015, -8.019, -2.835], [-6.015, -4.01, -2.835], [-10.024, -8.019, -2.835], [-2.005, -4.01, -2.835], [-2.005, 0.0, -2.835], [-6.015, 0.0, -2.835], [-4.01, -12.029, -1.418], [-4.01, -8.019, -1.418], [-8.019, -12.029, -1.418], [-8.019, -8.019, -1.418], [-8.019, -4.01, -1.418], [-4.01, -4.01, -1.418], [-4.01, -10.024, 0.0], [-4.01, -6.015, 0.0], [-8.019, -10.024, 0.0], [-8.019, -6.015, 0.0], [-8.019, -2.005, 0.0], [-4.01, -2.005, 0.0], [-6.015, -2.005, 1.418], [-10.024, -10.024, 1.418], [-2.005, -2.005, 1.418], [-6.015, -10.024, 1.418], [-6.015, -6.015, 1.418], [-2.005, -6.015, 1.418], [-10.024, -12.029, 2.835], [-10.024, -8.019, 2.835], [-6.015, -12.029, 2.835], [-6.015, -8.019, 2.835], [-6.015, -4.01, 2.835], [-2.005, -4.01, 2.835], [-4.01, -4.01, 4.253], [-8.019, -12.029, 4.253], [-8.019, -4.01, 4.253], [-4.01, -12.029, 4.253], [-4.01, -8.019, 4.253], [-8.019, -8.019, 4.253], [-3.995, -1.988, 5.654], [-8.026, -10.048, 5.656], [-8.018, -1.987, 5.665], [-4.024, -10.054, 5.674], [-4.026, -6.011, 5.714], [-8.02, -6.013, 5.712], [-5.997, -1.944, 7.058], [-10.025, -10.071, 7.063], [-6.038, -10.137, 7.078], [-2.003, -2.022, 7.084], [-2.013, -5.937, 7.14], [-6.026, -6.043, 7.178], [-10.053, -8.058, 8.442], [-5.982, -3.905, 8.503], [-6.075, -8.207, 8.513], [-1.983, -3.925, 8.594], [-10.012, -11.997, 8.6], [-2.067, -0.063, 8.618], [-3.973, -8.312, 9.888], [-8.04, -0.592, 9.898], [-8.137, -8.194, 9.962], [-4.003, -3.423, 9.982], [-7.964, -3.404, 9.994], [-4.058, -0.637, 10.048], [-7.372, -5.901, 10.61], [-4.578, -6.019, 10.723], [-7.556, -1.522, 12.189], [-4.299, -1.935, 12.252], [-2.276, -0.22, 12.241], [-9.963, -9.141, 12.246], [-9.32, -11.675, 12.284], [-5.03, -8.452, 12.301], [-3.741, -4.433, 12.53], [-7.966, -7.484, 12.484], [-8.474, -4.838, 12.549], [-3.922, -10.9, 12.346], [-7.32, -9.924, 12.407], [-1.789, -2.694, 12.512], [-2.472, -6.647, 12.582], [-5.927, -6.038, 12.691], [-6.225, -3.53, 12.674], [-0.816, -0.739, 14.294], [-3.435, -8.813, 14.246], [-7.758, -11.947, 14.292], [-5.839, -1.566, 14.407], [-5.572, -10.444, 14.374], [-6.403, -8.081, 14.452], [-2.114, -4.717, 14.507], [-10.62, -11.271, 14.41], [-8.032, -3.088, 14.526], [-4.224, -6.455, 14.557], [-8.642, -9.602, 14.505], [-7.184, -5.561, 14.659], [-2.998, -2.272, 14.627], [-9.255, -7.172, 14.638], [-4.985, -3.997, 14.722], [-4.098, -10.832, 16.51], [-2.223, -0.297, 16.461], [-4.373, -1.908, 16.597], [-2.77, -6.828, 16.565], [-4.913, -8.486, 16.436], [-7.073, -10.044, 16.528], [-9.193, -11.567, 16.504], [-7.327, -1.134, 16.472], [-1.459, -2.695, 16.615], [-3.499, -4.377, 16.638], [-5.695, -6.05, 16.67], [-7.833, -7.684, 16.604], [-10.027, -9.243, 16.549], [-6.496, -3.535, 16.652], [-8.661, -5.15, 16.583], [-5.59, -10.417, 18.634], [-7.688, -11.947, 18.631], [-5.822, -1.501, 18.626], [-4.251, -6.438, 18.633], [-6.389, -8.068, 18.637], [-8.544, -9.63, 18.655], [-10.653, -11.178, 18.641], [-0.751, -0.715, 18.66], [-2.87, -2.301, 18.665], [-5.019, -3.963, 18.683], [-7.185, -5.618, 18.687], [-9.322, -7.216, 18.629], [-3.443, -8.836, 18.611], [-7.977, -3.143, 18.647], [-2.099, -4.772, 18.646], [-7.039, -9.991, 20.739], [-9.169, -11.558, 20.764], [-7.312, -1.126, 20.706], [-5.75, -6.004, 20.723], [-7.848, -7.622, 20.776], [-10.01, -9.17, 20.784], [-4.074, -10.774, 20.77], [-2.215, -0.34, 20.833], [-4.363, -1.929, 20.69], [-6.489, -3.553, 20.682], [-8.656, -5.213, 20.712], [-2.783, -6.799, 20.656], [-4.901, -8.424, 20.771], [-1.395, -2.737, 20.693], [-3.573, -4.342, 20.785]]}}, {"contact_face": "(110)", "contact_strains_percent": [6.3, 0.2], "area_angstrom2": 80.4, "formula": "As47Ga40V73", "electron_barrier_eV": 0.7, "hole_barrier_eV": 0.52, "interface_energy_J_per_m2": 0.26, "k_mesh": [4, 4, 1], "largest_force_eV_per_angstrom": 0.045, "relaxation_settled": true, "thickest_mixed_layer_angstrom": 0.4, "contact_atoms": 73, "contact_atoms_over_3.6_angstrom_from_the_semiconductors": 36, "structure_from_the_learned_potential": {"lattice_angstrom": [[4.01, 8.019, 0.0], [-8.019, 4.01, 0.0], [3.753, -2.293, 36.542]], "species": ["V", "V", "V", "V", "V", "V", "V", "V", "V", "V", "V", "V", "As", "As", "V", "As", "V", "V", "V", "V", "V", "As", "As", "V", "Ga", "Ga", "Ga", "Ga", "Ga", "As", "As", "As", "As", "As", "Ga", "Ga", "Ga", "Ga", "Ga", "As", "As", "As", "As", "As", "Ga", "Ga", "Ga", "Ga", "Ga", "As", "As", "As", "As", "As", "Ga", "Ga", "Ga", "Ga", "Ga", "As", "As", "As", "As", "As", "Ga", "Ga", "Ga", "Ga", "Ga", "As", "As", "As", "As", "As", "Ga", "Ga", "Ga", "Ga", "Ga", "As", "As", "As", "As", "As", "Ga", "Ga", "Ga", "Ga", "Ga", "As", "As", "As", "As", "As", "Ga", "Ga", "Ga", "Ga", "Ga", "As", "V", "V", "V", "As", "V", "As", "As", "As", "As", "V", "V", "As", "V", "V", "V", "V", "V", "V", "V", "V", "V", "V", "V", "V", "V", "V", "V", "V", "V", "V", "V", "V", "V", "V", "V", "V", "V", "V", "V", "V", "V", "V", "V", "V", "V", "V", "V", "V", "V", "V", "V", "V", "V", "V", "V", "V", "V", "V", "V", "V"], "cartesian_positions_angstrom": [[-1.173, 8.614, -14.233], [1.591, 7.207, -14.173], [-0.614, 3.294, -14.106], [-3.549, 7.201, -14.118], [-5.519, 3.193, -14.104], [-5.866, 6.049, -14.071], [1.741, 4.666, -14.132], [-0.871, 5.94, -14.034], [-2.822, 1.86, -14.041], [-0.095, 0.602, -13.952], [-3.263, 4.529, -14.007], [-3.817, 9.882, -14.026], [0.255, 7.944, -12.24], [-4.832, 8.172, -12.2], [-4.875, 5.054, -12.121], [-2.488, 6.101, -12.057], [-2.336, 8.805, -12.145], [2.702, 6.612, -12.077], [0.366, 5.289, -12.02], [-1.529, 1.158, -12.005], [-4.216, 2.452, -12.014], [-2.852, 11.32, -11.963], [0.508, 2.597, -12.0], [-1.924, 3.68, -11.96], [-2.737, 2.172, -9.887], [-5.691, 6.041, -9.917], [-1.172, 5.896, -9.82], [1.522, 5.91, -9.818], [-1.418, 10.084, -9.778], [2.004, 8.071, -8.694], [-1.984, 7.968, -8.632], [-2.033, 4.033, -8.468], [-6.037, 4.032, -8.458], [-6.026, 7.972, -8.438], [0.009, 8.036, -7.152], [3.96, 8.012, -7.127], [-3.973, 8.01, -7.112], [-0.018, 3.931, -7.038], [-4.05, 4.067, -7.035], [-4.002, 2.003, -5.686], [-4.002, 6.05, -5.641], [-4.013, 10.02, -5.7], [-0.016, 1.95, -5.647], [0.004, 6.016, -5.703], [2.005, 6.015, -4.253], [-2.005, 2.005, -4.253], [-2.005, 6.015, -4.253], [-2.005, 10.024, -4.253], [-6.015, 6.015, -4.253], [2.005, 8.019, -2.835], [-2.005, 4.01, -2.835], [-2.005, 8.019, -2.835], [-6.015, 4.01, -2.835], [2.005, 4.01, -2.835], [-4.01, 8.019, -1.418], [4.01, 8.019, -1.418], [0.0, 4.01, -1.418], [0.0, 8.019, -1.418], [-4.01, 4.01, -1.418], [-4.01, 10.024, 0.0], [0.0, 2.005, 0.0], [0.0, 6.015, 0.0], [-4.01, 2.005, 0.0], [-4.01, 6.015, 0.0], [-2.005, 6.015, 1.418], [-2.005, 10.024, 1.418], [-6.015, 6.015, 1.418], [2.005, 6.015, 1.418], [-2.005, 2.005, 1.418], [-2.005, 8.019, 2.835], [-6.015, 4.01, 2.835], [2.005, 4.01, 2.835], [2.005, 8.019, 2.835], [-2.005, 4.01, 2.835], [0.0, 4.01, 4.253], [0.0, 8.019, 4.253], [-4.01, 4.01, 4.253], [-4.01, 8.019, 4.253], [0.0, 0.0, 4.253], [-0.072, 6.015, 5.643], [-3.99, 2.006, 5.676], [-4.036, 6.03, 5.684], [-4.006, 10.017, 5.682], [0.055, 1.996, 5.689], [1.928, 5.952, 7.003], [-1.951, 2.022, 7.071], [-2.055, 6.102, 7.103], [-1.979, 10.063, 7.106], [-5.987, 5.963, 7.179], [2.006, 7.924, 8.393], [-1.999, 4.104, 8.455], [-6.016, 8.026, 8.547], [-2.01, 8.099, 8.613], [-5.963, 3.958, 8.645], [0.136, 8.549, 9.865], [-3.86, 3.384, 9.913], [-4.033, 11.511, 9.92], [-0.037, 4.03, 9.932], [-4.062, 8.737, 9.881], [-1.026, 1.818, 10.598], [-3.034, 1.739, 12.052], [-4.189, 10.009, 12.161], [-1.352, 8.442, 12.114], [-6.332, 6.347, 12.267], [1.514, 4.77, 12.292], [-0.741, 6.018, 12.215], [-3.254, 4.239, 12.349], [1.755, 7.413, 12.349], [-3.704, 7.612, 12.242], [-0.024, 0.569, 12.433], [-0.728, 3.417, 12.429], [-1.976, 10.898, 12.47], [-4.948, 5.0, 14.083], [-0.071, 7.753, 14.165], [-2.498, 6.293, 14.048], [-2.73, 9.009, 14.206], [-5.157, 7.774, 14.239], [-4.402, 2.309, 14.248], [-1.704, 1.075, 14.321], [2.664, 6.414, 14.416], [0.522, 2.493, 14.45], [-2.147, 3.636, 14.447], [0.238, 5.125, 14.41], [-7.137, 3.654, 14.542], [-3.785, 6.976, 16.186], [-5.732, 2.955, 16.344], [-4.062, 9.646, 16.367], [1.594, 4.358, 16.4], [-6.098, 5.67, 16.325], [-0.475, 0.37, 16.45], [1.214, 7.024, 16.332], [-1.17, 5.695, 16.305], [-0.78, 3.049, 16.448], [-3.113, 1.658, 16.341], [-1.447, 8.312, 16.258], [-3.507, 4.357, 16.27], [-5.099, 7.654, 18.349], [-7.09, 3.645, 18.387], [2.57, 6.331, 18.386], [0.216, 5.015, 18.392], [0.579, 2.326, 18.418], [-1.794, 1.0, 18.4], [-0.12, 7.676, 18.361], [-2.456, 6.324, 18.329], [-2.134, 3.676, 18.38], [-4.443, 2.327, 18.378], [-2.754, 8.978, 18.345], [-4.77, 4.99, 18.359], [1.575, 4.308, 20.426], [-0.405, 0.284, 20.404], [1.193, 7.003, 20.386], [-1.132, 5.668, 20.406], [-0.778, 2.984, 20.444], [-3.115, 1.685, 20.477], [-1.378, 8.317, 20.395], [-3.802, 6.997, 20.374], [-3.45, 4.337, 20.448], [-5.748, 2.981, 20.434], [-4.074, 9.643, 20.363], [-6.145, 5.659, 20.422]]}, "structure_relaxed_in_r2scan": {"lattice_angstrom": [[4.01, 8.019, 0.0], [-8.019, 4.01, 0.0], [3.742, -2.306, 36.385]], "species": ["V", "V", "V", "V", "V", "V", "V", "V", "V", "V", "V", "V", "As", "As", "V", "As", "V", "V", "V", "V", "V", "As", "As", "V", "Ga", "Ga", "Ga", "Ga", "Ga", "As", "As", "As", "As", "As", "Ga", "Ga", "Ga", "Ga", "Ga", "As", "As", "As", "As", "As", "Ga", "Ga", "Ga", "Ga", "Ga", "As", "As", "As", "As", "As", "Ga", "Ga", "Ga", "Ga", "Ga", "As", "As", "As", "As", "As", "Ga", "Ga", "Ga", "Ga", "Ga", "As", "As", "As", "As", "As", "Ga", "Ga", "Ga", "Ga", "Ga", "As", "As", "As", "As", "As", "Ga", "Ga", "Ga", "Ga", "Ga", "As", "As", "As", "As", "As", "Ga", "Ga", "Ga", "Ga", "Ga", "As", "V", "V", "V", "As", "V", "As", "As", "As", "As", "V", "V", "As", "V", "V", "V", "V", "V", "V", "V", "V", "V", "V", "V", "V", "V", "V", "V", "V", "V", "V", "V", "V", "V", "V", "V", "V", "V", "V", "V", "V", "V", "V", "V", "V", "V", "V", "V", "V", "V", "V", "V", "V", "V", "V", "V", "V", "V", "V", "V", "V"], "cartesian_positions_angstrom": [[-1.155, 8.624, -14.24], [1.581, 7.206, -14.159], [-0.589, 3.303, -14.143], [-3.494, 7.225, -14.081], [-5.532, 3.232, -14.096], [-5.851, 6.06, -14.149], [1.776, 4.687, -14.186], [-0.862, 5.959, -14.031], [-2.827, 1.859, -14.049], [-0.074, 0.59, -14.007], [-3.244, 4.54, -13.994], [-3.812, 9.915, -14.036], [0.227, 7.957, -12.219], [-4.844, 8.225, -12.221], [-4.949, 4.99, -12.166], [-2.48, 6.061, -12.029], [-2.325, 8.75, -12.168], [2.694, 6.647, -12.065], [0.379, 5.291, -12.03], [-1.562, 1.177, -12.091], [-4.214, 2.46, -12.013], [-2.868, 11.294, -11.947], [0.531, 2.591, -12.041], [-1.874, 3.676, -11.992], [-2.702, 2.173, -9.896], [-5.632, 6.044, -9.931], [-1.193, 5.903, -9.801], [1.484, 5.934, -9.799], [-1.396, 10.105, -9.767], [1.992, 8.086, -8.664], [-1.987, 7.983, -8.62], [-2.026, 4.021, -8.442], [-6.032, 4.048, -8.444], [-6.023, 7.973, -8.446], [-0.001, 8.037, -7.129], [3.957, 8.014, -7.124], [-3.98, 8.024, -7.114], [-0.011, 3.93, -7.038], [-4.047, 4.071, -7.025], [-4.002, 2.012, -5.673], [-4.001, 6.061, -5.64], [-4.013, 10.024, -5.692], [-0.011, 1.953, -5.641], [0.003, 6.01, -5.693], [2.005, 6.015, -4.253], [-2.005, 2.005, -4.253], [-2.005, 6.015, -4.253], [-2.005, 10.024, -4.253], [-6.015, 6.015, -4.253], [2.005, 8.019, -2.835], [-2.005, 4.01, -2.835], [-2.005, 8.019, -2.835], [-6.015, 4.01, -2.835], [2.005, 4.01, -2.835], [-4.01, 8.019, -1.418], [4.01, 8.019, -1.418], [0.0, 4.01, -1.418], [0.0, 8.019, -1.418], [-4.01, 4.01, -1.418], [-4.01, 10.024, 0.0], [0.0, 2.005, 0.0], [0.0, 6.015, 0.0], [-4.01, 2.005, 0.0], [-4.01, 6.015, 0.0], [-2.005, 6.015, 1.418], [-2.005, 10.024, 1.418], [-6.015, 6.015, 1.418], [2.005, 6.015, 1.418], [-2.005, 2.005, 1.418], [-2.005, 8.019, 2.835], [-6.015, 4.01, 2.835], [2.005, 4.01, 2.835], [2.005, 8.019, 2.835], [-2.005, 4.01, 2.835], [0.0, 4.01, 4.253], [0.0, 8.019, 4.253], [-4.01, 4.01, 4.253], [-4.01, 8.019, 4.253], [0.0, 0.0, 4.253], [-0.07, 6.014, 5.655], [-3.994, 2.005, 5.671], [-4.041, 6.029, 5.68], [-4.008, 10.018, 5.681], [0.053, 1.997, 5.696], [1.935, 5.942, 7.016], [-1.962, 2.018, 7.076], [-2.068, 6.106, 7.109], [-1.979, 10.057, 7.11], [-5.985, 5.951, 7.192], [2.003, 7.928, 8.411], [-2.015, 4.096, 8.458], [-5.999, 8.016, 8.558], [-2.012, 8.096, 8.62], [-5.961, 3.946, 8.671], [0.138, 8.5, 9.891], [-3.852, 3.324, 9.93], [-4.048, 11.52, 9.959], [-0.034, 4.035, 9.917], [-4.057, 8.766, 9.907], [-0.98, 1.848, 10.629], [-3.027, 1.73, 12.058], [-4.234, 10.005, 12.203], [-1.35, 8.489, 12.091], [-6.329, 6.404, 12.291], [1.514, 4.833, 12.301], [-0.722, 6.067, 12.19], [-3.315, 4.204, 12.386], [1.767, 7.44, 12.376], [-3.694, 7.608, 12.236], [-0.006, 0.586, 12.492], [-0.727, 3.479, 12.477], [-2.007, 10.893, 12.49], [-4.988, 4.994, 14.112], [-0.061, 7.771, 14.172], [-2.466, 6.31, 14.08], [-2.743, 9.015, 14.214], [-5.14, 7.794, 14.273], [-4.402, 2.32, 14.251], [-1.709, 1.081, 14.363], [2.649, 6.466, 14.468], [0.522, 2.473, 14.481], [-2.145, 3.645, 14.465], [0.232, 5.142, 14.415], [-7.13, 3.654, 14.574], [-3.769, 6.971, 16.171], [-5.729, 2.958, 16.329], [-4.042, 9.629, 16.358], [1.609, 4.34, 16.366], [-6.07, 5.664, 16.31], [-0.456, 0.374, 16.435], [1.209, 7.021, 16.33], [-1.158, 5.701, 16.282], [-0.775, 3.044, 16.426], [-3.112, 1.658, 16.33], [-1.432, 8.313, 16.234], [-3.496, 4.335, 16.254], [-5.094, 7.649, 18.282], [-7.091, 3.651, 18.349], [2.596, 6.321, 18.322], [0.244, 5.002, 18.318], [0.593, 2.324, 18.376], [-1.758, 0.984, 18.338], [-0.09, 7.653, 18.278], [-2.438, 6.31, 18.231], [-2.104, 3.667, 18.304], [-4.448, 2.306, 18.313], [-2.757, 8.966, 18.272], [-4.766, 4.973, 18.283], [1.577, 4.321, 20.329], [-0.413, 0.286, 20.294], [1.214, 7.006, 20.272], [-1.108, 5.658, 20.269], [-0.746, 2.982, 20.344], [-3.095, 1.672, 20.329], [-1.394, 8.307, 20.246], [-3.79, 6.985, 20.245], [-3.457, 4.326, 20.274], [-5.753, 2.972, 20.291], [-4.083, 9.636, 20.238], [-6.136, 5.658, 20.307]]}}], "notes_on_the_results": {"notes": ["in cells 1, 2, 3 and 4 the two interfaces together are rich in the semiconductor's anions, as the search could choose among a face's endings and add atoms; a real contact with fewer to draw on could have another barrier", "at electron barriers under 0.23 eV the Fermi level is inside r²SCAN's own conduction band, whose electrons may hold the barrier up", "the search could add or remove atoms at the chemical potentials given, as if from a reservoir, and the interface energy includes what that gained; had the two crystals been their only source, with pure elements left over, the same cells would give 0.51 J/m², or less if those elements reacted in turn", "the calculated gap is 0.2 to 0.4 eV narrower than the measured one"]}, "run_times": ["structure search with the learned potential PET-MAD, 8 runs (103 to 200 atoms): 443 to 831 s each on 16 vCPUs (AMD EPYC, Intel Xeon).", "r²SCAN relaxation in our DFT code, 3 runs (103 to 160 atoms): 104 to 329 s each on 16 vCPUs (AMD EPYC).", "r²SCAN single point in our DFT code (132 atoms): 1,425 s on 16 vCPUs (Intel Xeon).", "r²SCAN single point in our DFT code (103 atoms): 388 s on 16 vCPUs (AMD EPYC).", "r²SCAN relaxation in our DFT code (200 atoms): 266 s on 60 vCPUs (AMD EPYC).", "r²SCAN single point in our DFT code, 2 runs (160 to 200 atoms): 202 to 241 s each on 60 vCPUs (AMD EPYC)."]}